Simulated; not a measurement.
{"formula": "Rh4InGa3", "space_group": "I4/mmm", "property": "plasma frequency and Fermi velocity", "method": {"name": "r²SCAN", "program": "The DFT code and BoltzTraP2 26.3.1", "known_error": "In our tests on 28 metals, its plasma frequencies missed the measured ones by 13% in the median and were mostly too high, most of all in the magnets Fe and FeSn, at 1.7 and 2.6 times the measured."}, "notes": ["BoltzTraP2 interpolated the bands from 180 irreducible k-points. The sums over the Fermi surface are at 300 K, without spin–orbit coupling. The plasma frequency is Drude's, unscreened. All electrons are taken to have one mean free path λ, which isn't calculated. Correlations that make electrons heavier are left out."], "structure": {"cell": {"a": 4.231, "c": 12.787}, "sites": [["Rh", "8g", 0, 0.5, 0.1322], ["In", "2a", 0, 0, 0], ["Ga", "2b", 0, 0, 0.5], ["Ga", "4e", 0, 0, 0.2506]], "relaxed_in": "r²SCAN", "starting_structure": "a calculated one from the Alexandria database"}, "values": {"plasma_frequency_eV": 5.13, "rms_fermi_velocity_1e5_m_per_s": 6.53, "resistivity_times_mean_free_path_1e-16_ohm_m2": 13.7, "lowest_plasma_frequency_eV": 4.6, "highest_plasma_frequency_eV": 6.04, "resistivity_times_mean_free_path_along_best_axis_1e-16_ohm_m2": 9.24, "resistivity_times_mean_free_path_along_worst_axis_1e-16_ohm_m2": 18.0}, "ground_state": {"method": "r²SCAN", "program": "dft", "energy_above_hull_meV_per_atom": 45, "magnetic_order": "none"}, "notes_on_the_results": {"notes": ["The plasma frequency is 4.60 eV in the ab plane and 6.04 along c, with a root mean square of 5.13. On their own k-mesh, these sums have 0.34 states per eV and atom at the Fermi level.", "The resistivity times λ is 18.0 × 10⁻¹⁶ Ω m² in the ab plane and 9.24 along c, with a harmonic mean of 13.7."]}, "run_times": {"this_property": ["r²SCAN single point with band energies, 2 runs (8 atoms, 400 k-points): 13 s (bands at 87 k-points) and 20 s (bands at 180 k-points) on 4 vCPUs (AMD EPYC).", "r²SCAN single point with band energies (8 atoms, 400 k-points, bands at 320 k-points): 10 s on 16 vCPUs (AMD EPYC).", "BoltzTraP2, band interpolation and Boltzmann transport, 2 runs (8 atoms, 7 bands): 11 s (87 irreducible k-points) and 12 s (180 irreducible k-points) on 4 vCPUs (AMD EPYC).", "Together these used 6.4 vCPU-minutes."]}}